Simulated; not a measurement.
{"formula": "BaPdAgSn2", "space_group": "I-4m2", "property": "plasma frequency and Fermi velocity", "method": {"name": "r²SCAN", "program": "The DFT code and BoltzTraP2 26.3.1", "known_error": "In our tests on 28 metals, its plasma frequencies missed the measured ones by 13% in the median and were mostly too high, most of all in the magnets Fe and FeSn, at 1.7 and 2.6 times the measured."}, "notes": ["BoltzTraP2 interpolated the bands from 153 irreducible k-points. The sums over the Fermi surface are at 300 K, without spin–orbit coupling. The plasma frequency is Drude's, unscreened. All electrons are taken to have one mean free path λ, which isn't calculated. Correlations that make electrons heavier are left out."], "structure": {"cell": {"a": 4.857, "c": 11.018}, "sites": [["Ba", "2a", 0, 0, 0], ["Pd", "2c", 0, 0.5, 0.25], ["Ag", "2d", 0, 0.5, 0.75], ["Sn", "4e", 0, 0, 0.3658]], "relaxed_in": "r²SCAN", "starting_structure": "a calculated one from the Alexandria database"}, "values": {"plasma_frequency_eV": 4.7, "rms_fermi_velocity_1e5_m_per_s": 6.74, "resistivity_times_mean_free_path_1e-16_ohm_m2": 16.2, "lowest_plasma_frequency_eV": 4.46, "highest_plasma_frequency_eV": 5.13, "resistivity_times_mean_free_path_along_best_axis_1e-16_ohm_m2": 15.6, "resistivity_times_mean_free_path_along_worst_axis_1e-16_ohm_m2": 16.5}, "ground_state": {"method": "r²SCAN", "program": "dft", "energy_above_hull_meV_per_atom": 39, "magnetic_order": "none"}, "notes_on_the_results": {"notes": ["The plasma frequency is 4.46 eV in the ab plane and 5.13 along c, with a root mean square of 4.70. On their own k-mesh, these sums have 0.48 states per eV and atom at the Fermi level.", "The resistivity times λ is 16.5 × 10⁻¹⁶ Ω m² in the ab plane and 15.6 along c, with a harmonic mean of 16.2."]}, "run_times": {"this_property": ["r²SCAN single point with band energies, 3 runs (5 atoms, 400 k-points): from 29 s (bands at 66 k-points) to 69 s (bands at 320 k-points) on 4 vCPUs (Intel Xeon), summing to 2.3 min.", "BoltzTraP2, band interpolation and Boltzmann transport, 2 runs (5 atoms, 4 bands): 10 s (66 irreducible k-points) and 10 s (153 irreducible k-points) on 4 vCPUs (Intel Xeon).", "Together these used 11 vCPU-minutes."]}}